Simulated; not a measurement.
{"formula": "Li4BiInO6", "space_group": "C2", "property": "effective masses", "method": {"name": "r²SCAN without spin–orbit coupling or phonons, as the bare bands' conductivity masses, averaged over each edge's carriers at 300 K", "program": "The DFT code and BoltzTraP2 26.3.1", "known_error": "In our tests against HSE06 with spin–orbit coupling, r²SCAN's mean masses were 8% off for the electrons of 12 semiconductors and 13% off for the holes of nine, which were mostly too light."}, "notes": ["A carrier's mass is the harmonic mean over directions.", "The distance to the next band is the least at one k-point, among the states within 0.1 eV of the edge.", "Spin–orbit coupling on its heavy atoms can change the masses markedly.", "Coordinates of k are in the reciprocal axes of the conventional cell.", "The remaining notes are on the crystal's structure and ground state.", "The gap of an oxide of Zn, Cd, In or tetravalent Sn in r²SCAN is often half the real one."], "caution": "Some of these results are doubtful; see the notes after them.", "structure": {"cell": {"a": 5.415, "b": 9.357, "c": 5.283, "beta": 110.03}, "sites": [["Li", "2a", 0, 0, 0], ["Li", "2a", 0, 0.3113, 0], ["Li", "2a", 0, 0.6508, 0], ["Li", "2b", 0, 0.1549, 0.5], ["Bi", "2b", 0, 0.488, 0.5], ["In", "2b", 0, 0.8224, 0.5], ["O", "4c", 0.2351, 0.6509, 0.7451], ["O", "4c", 0.241, 0.4868, 0.262], ["O", "4c", 0.2457, 0.33, 0.742]], "relaxed_in": "r²SCAN", "starting_structure": "a calculated one from the Open Quantum Materials Database"}, "values": {"electron_mass_mₑ": 0.53, "electron_masses_by_direction_mₑ": {"at 4° from [101]": 0.49, "along b": 0.53, "at 6° from [10−1]": 0.6}, "electron_density_of_states_mass_mₑ": 0.52, "effective_density_of_conduction_states_at_300_K_per_cm3": 9.3e+18, "conduction_bottom_at": "Γ", "distance_to_the_next_conduction_band_eV": 3.78, "hole_mass_mₑ": 2.8, "hole_masses_by_direction_mₑ": {"at 15° from the normal to the ab plane": 1.9, "along b": 3.2, "at 15° from a": 4.4}, "hole_density_of_states_mass_mₑ": 6.6, "effective_density_of_valence_states_at_300_K_per_cm3": 4.3e+20, "valence_top_at": "near k = (0.05, 1, −0.06)", "distance_to_the_next_valence_band_eV": 0.01}, "ground_state": {"method": "r²SCAN", "program": "dft", "energy_above_hull_meV_per_atom": 0, "magnetic_order": "none"}, "notes_on_the_results": {"notes": ["A check of the slopes at some points suggests that the interpolation makes the holes about 12% too heavy."]}, "run_times": {"this_property": ["r²SCAN single point with band energies, 5 runs (12 atoms, 80 k-points): from 5 s (bands at 150 k-points) to 34 s (bands at 320 k-points) on 16 vCPUs, summing to 65 s.", "r²SCAN single point with band energies (12 atoms, 80 k-points, bands at 1 k-point): 12 s on 4 vCPUs (Intel Xeon).", "BoltzTraP2, band interpolation and Boltzmann transport (12 atoms, 6 bands, 682 irreducible k-points): 19 s on 4 vCPUs (AMD EPYC).", "Together these used 19 vCPU-minutes."]}}